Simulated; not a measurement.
{"material": "MnSb on α-Ga₂O₃(0001)", "family": "contacts to zinc oxide and gallium oxide", "design": {"semiconductor": "alpha-Ga2O3", "face": "(0001)", "contact": "MnSb"}, "method": "Our DFT code. The contact is strained by up to 7% to fit the semiconductor's face, in up to eight orientations. For each, the learned potential PET-MAD searches where the two crystals end and how their outer atoms lie. Cells are ranked by its interface energy plus its energy for straining 1 nm of the contact. The lowest four, of those within 0.4 J/m² of the lowest, are relaxed in r²SCAN with PAW at 480 eV. Each alternates semiconductor and contact, with no vacuum and two interfaces, which are searched separately. Unless the face is polar, its barrier is the mean of the two. The electrostatic potential in the semiconductor's middle places the bulk's HSE06 band edges against r²SCAN's Fermi level, and the result is the mean over the cells. A cell's k-mesh is shifted to leave out the zone's centre and its other high-symmetry points, so that r²SCAN's narrow gap holds the Fermi level back less. VASP supplied the edges' small steps from the k-mesh to the true extrema, and the valence edge's rise by spin–orbit coupling.", "check_against_measurements": {"summary": "This method failed its comparison with measurements on such contacts. Against published electron barriers of 28 contacts on ZnO and β-Ga₂O₃, it was 0.57 eV off (root mean square), and 0.28 eV too low on average. The difference between two contacts was 0.75 eV off, which is worse than the 0.25 eV of predicting none, as it makes barriers vary with the metal far more than measured ones do. Compounds and interface energies are unchecked. That comparison came before the search was made to favour stoichiometric faces, and a rerun of most of its cases was still worse than predicting none. The calculated gaps of ZnO and β-Ga₂O₃ are only 2.50 and 4.19 eV, against a measured 3.35 (as quoted in Allen's thesis, University of Canterbury, 2008) and 4.88 (as quoted by Mock et al., Physical Review B 96, 245205, 2017), so hole barriers are probably too low. So these values are this method's, and aren't known to be a real contact's.", "properties": {}}, "no_result": "1 of its 1 cells gave no result, as their electrons didn't reach self-consistency, their distances or energies were impossible, or their runs were lost.", "run_times": ["structure search with the learned potential PET-MAD (182 atoms): 1,051 s on 16 vCPUs (AMD EPYC)."]}